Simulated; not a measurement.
{"formula": "Ta3Mn2Rh", "space_group": "P4/mmm", "property": "magnetic ground state among collinear orders", "method": {"name": "r²SCAN", "program": "dft", "known_error": "On metals with no moment on V to Ni or in an f shell in our tests, it told rightly whether a magnet has a net moment or is an antiferromagnet in 4 of 7, gave moments to 7 of 18 that have no magnetic order, and made weak magnets' moments several times too large. Its competing phases and elements may have used any of our builds. Put on one zero, their energies agreed within 0.13 meV per atom in nine of ten, but about one magnetic run in fifty ended in another state."}, "notes": ["The moments are spins alone, and a site's is that within a sphere whose radius is about 0.4 of its atom's shortest bond.", "The values with spin–orbit coupling rest on a further run, with no atom moved and the spins started along c. All the others leave it out.", "Plain r²SCAN's moments in the antiferromagnetic metals that we tested were about right where the measured ones are large, but 1 to 2 μB too high where those are about 2 μB or less. Plain r²SCAN also gives moments, small or large, to many metals that have no magnetic order."], "caution": "Some of these results are doubtful; see the notes after them.", "structure": {"cell": {"a": 3.013, "c": 9.718}, "sites": [["Ta", "1a", 0, 0, 0], ["Ta", "2g", 0, 0, 0.3153], ["Mn", "2h", 0.5, 0.5, 0.1586], ["Rh", "1d", 0.5, 0.5, 0.5]], "relaxed_in": "r²SCAN", "starting_structure": "a calculated one from the Alexandria database"}, "values": {"magnetic_order": "antiferromagnetic", "kind_of_order_is_decided_in_this_method": true, "net_moment_μB_per_formula_unit": 0.0, "site_moments_μB": {"Mn": [0.12, -0.12], "Rh": [0.28, -0.28]}, "with_spin_orbit": {"sizes_of_spin_moments_μB": {"Rh": 0.3}}, "without_it_on_the_same_k_points": {"sizes_of_spin_moments_μB": {"Rh": 0.31}}, "list_of_orders": [{"order": "the ground state's order (spins opposed in none of the Rh–Rh pairs at 3.02 Å and all at 9.67 Å)", "energy_meV_per_magnetic_atom": -7.2}, {"order": "spins opposed in all of the Rh–Rh pairs at 3.02 Å and all at 9.67 Å", "energy_meV_per_magnetic_atom": -4.3}, {"order": "spins opposed in half of the Rh–Rh pairs at 3.02 Å and all at 9.67 Å", "energy_meV_per_magnetic_atom": -1.4}, {"order": "parallel spins", "energy_meV_per_magnetic_atom": 0}]}, "ground_state": {"method": "r²SCAN", "program": "dft", "energy_above_hull_meV_per_atom": 95}, "notes_on_the_results": {"notes": ["By their coarse meshes of k-points, the list's energies can be several meV off.", "Spins are parallel out to 9.53 Å, and opposed in all of the Rh–Rh pairs at 9.72 Å and in all at 10.17 Å. The spins form alternating (001) layers, 9.7 Å apart. DFT often gives a metal weak moments that the real one lacks, so this one's may not be real.", "This is the lowest state found from 17 collinear starts. The list's distances and energies, per Rh, are from rougher runs with fewer k-points, on the structure relaxed from parallel spins. With the two compared states relaxed and with the full k-points, this state lies 10.1 meV per Rh below parallel spins. The list leaves out further states, from +0.4 up."]}}